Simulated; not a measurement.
{"material": "amorphous Sn₆₇Zn₂₆W₇ oxide", "nominal_atomic_percent": {"O": 64.41, "Sn": 23.84, "W": 2.49, "Zn": 9.25}, "how_its_cells_were_made": "The learned potential PET-MAD-S 1.6 cooled 6 melts of about 100 atoms (starting temperature 3200 to 3800 K) at 69 to 83 K/ps, with its pressure corrected to DFT's, to 45% of their starting temperature, and then to 300 K in a few ps. VASP, in r²SCAN+rVV10 without spin, then relaxed each glass's atoms and volume at 0 K. Springs kept the hot anions from pairing. So fast a quench leaves more disorder than a real glass has, and the composition may really crystallise or unmix.", "cell": "Number 1 of 6. One cell's values scatter about the glass's.", "atoms_in_the_cell": {"O": 66, "Sn": 24, "W": 3, "Zn": 9}, "structure": {"method": "A learned potential's quench, last relaxed in r²SCAN+rVV10 by our DFT code.", "cubic_cell_side_angstrom": 10.896, "positions_angstrom": {"O": [[1.13, 9.51, 9.26], [10.27, 8.94, 1.37], [8.91, 3.38, 2.49], [0.33, 5.31, 9.64], [9.25, 6.91, 8.22], [4.93, 4.78, 2.77], [8.85, 8.82, 3.83], [5.7, 10.8, 0.38], [1.99, 5.18, 4.93], [2.3, 6.87, 2.79], [0.26, 1.29, 9.39], [1.94, 3.31, 9.58], [1.3, 4.21, 2.51], [3.69, 5.77, 9.84], [0.82, 1.7, 1.93], [1.64, 9.31, 4.04], [7.34, 4.74, 0.12], [2.98, 0.84, 9.47], [1.37, 7.48, 10.86], [3.05, 4.27, 7.41], [7.18, 1.85, 10.07], [8.76, 4.02, 8.8], [3.52, 3.3, 4.69], [10.3, 3.31, 0.15], [7.59, 6.4, 2.7], [10.52, 10.82, 3.51], [9.21, 9.57, 9.42], [2.93, 9.96, 7.12], [5.54, 10.42, 5.74], [9.16, 1.95, 4.54], [6.52, 5.19, 8.31], [7.14, 8.09, 6.25], [4.98, 3.17, 9.83], [2.41, 1.75, 7.0], [3.24, 0.76, 3.34], [8.83, 0.72, 0.84], [7.39, 0.09, 3.32], [5.6, 8.76, 3.45], [7.86, 1.91, 7.28], [1.7, 10.6, 0.77], [1.16, 2.25, 4.56], [10.34, 5.98, 2.41], [5.27, 5.33, 5.57], [4.95, 7.32, 7.51], [3.36, 2.25, 1.07], [8.38, 10.4, 6.16], [5.33, 2.24, 7.45], [3.65, 9.06, 1.59], [9.41, 6.78, 10.88], [3.51, 7.89, 5.35], [10.12, 8.43, 6.64], [5.65, 2.12, 4.43], [2.07, 7.24, 7.67], [10.43, 4.5, 4.49], [10.72, 2.67, 7.11], [8.47, 5.82, 5.7], [5.52, 7.18, 0.65], [7.62, 9.17, 1.03], [7.07, 7.59, 9.29], [6.91, 10.22, 8.56], [0.14, 7.09, 4.7], [6.53, 2.55, 1.73], [0.17, 10.86, 6.41], [0.61, 5.05, 7.16], [3.98, 8.68, 9.38], [7.12, 3.98, 4.26]], "Sn": [[10.66, 3.36, 9.05], [8.15, 5.86, 9.56], [1.61, 3.47, 6.08], [7.43, 2.11, 3.47], [10.68, 2.83, 3.29], [8.24, 8.81, 7.77], [1.65, 1.68, 0.01], [8.68, 5.2, 3.79], [7.03, 9.45, 4.77], [3.61, 2.57, 8.44], [6.83, 3.18, 8.53], [5.24, 1.89, 0.43], [10.2, 6.39, 6.49], [5.66, 9.01, 1.48], [10.67, 9.24, 4.91], [5.17, 7.02, 9.54], [1.46, 0.21, 8.02], [7.65, 10.72, 10.35], [9.48, 1.25, 6.37], [2.6, 9.05, 10.72], [1.55, 10.83, 2.77], [2.1, 5.47, 8.78], [9.01, 10.23, 2.26], [10.57, 8.39, 10.32]], "W": [[5.14, 4.05, 4.37], [3.43, 8.23, 7.06], [1.1, 5.83, 3.52]], "Zn": [[4.39, 0.62, 4.77], [2.75, 2.7, 2.93], [6.36, 0.56, 7.14], [8.36, 2.97, 0.54], [3.43, 8.34, 3.48], [6.65, 6.22, 6.57], [6.26, 5.55, 1.51], [10.75, 5.2, 0.64], [8.96, 7.42, 1.81]]}}, "density": {"method": "The volume that VASP's r²SCAN+rVV10 gave after the learned potential's quench.", "known_error": "It was 4% from the measured density (root mean square) in 45 oxide glasses and dense films.", "g_per_cm3": 6.48}, "thermal_conductivity": {"method": "Calculated by the harmonic theory of Allen and Feldman, in r²SCAN+rVV10 without spin, by our plane-wave PAW DFT code. That relaxed the cell's atoms again at its volume, to 0.003 eV/Å, and found its force constants by perturbation theory, at 500 eV and Γ. They were interpolated to 4×4×4 wavevectors, with the long-ranged forces of the Born charges. A mode's diffusivity sums its couplings to the others by the heat flux, and we gave that sum's delta function a Gaussian's standard deviation of 1 meV, which is four spacings of the lower half of the modes. The modes have Bose–Einstein statistics, and the structure is frozen at every temperature. Anharmonicity, the long free paths of sound waves, any electrons' heat and a film's interfaces are left out.", "known_error": "It usually reads low, and it failed its check on films. For about 55 bulk oxide glasses at room temperature, it gave a median 0.8 of the measured value, and 0.65 to 1.1 for eight in ten. About a quarter of those were measured as diffusivities, which we multiplied by our own heat capacities. For 19 oxide and nitride films the median was 0.8 too, but that range was 0.5 to 1.6, and it predicted the changes between one laboratory's films no better than assuming none. In–Zn and In–Ga–Zn oxides read 0.45 to 0.75, and no oxide of Hf or Zr could be checked. Other temperatures are nearly unchecked, and the cold values can be much lower still, as Si₃N₄'s was at 100 K.", "at_300_k_w_per_m_k": 0.736, "along_x_y_and_z_at_300_k_w_per_m_k": [0.718, 0.716, 0.773], "by_temperature_w_per_m_k": {"100 K": 0.404, "150 K": 0.536, "200 K": 0.627, "250 K": 0.691, "300 K": 0.736, "400 K": 0.791, "500 K": 0.821, "600 K": 0.839}}, "dielectric_response": {"method": "Perturbation theory in r²SCAN+rVV10 by our DFT code, on a shifted 2×2×2 mesh, with the ions' part from the harmonic modes at Γ. One soft mode can dominate that part in a cell.", "known_error": "These weren't themselves checked against measurements. In 356 oxide cells both constants were a median 2% above those of a method in VASP, whose static constant erred by about 25% against measured oxides. That one was 1.6 to 1.8 times too high for five of nine films with much La or Zr, and only 0.4 to 0.6 of the four highest measured constants, those of Nb₂O₅, SrTa₂O₆, LaLuO₃ and a bismuth borate.", "electronic_dielectric_constant": 4.23, "static_dielectric_constant": 13.0, "mean_born_charges_e": {"O": -2.04, "Sn": 4.08, "W": 5.15, "Zn": 2.35}}, "run_times": ["r²SCAN+rVV10 relaxation, perturbation theory with a field and Allen–Feldman sums in our DFT code (102 atoms): 636 s on 16 vCPUs (AMD EPYC)."]}